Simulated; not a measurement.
{"formula": "Ba(PF6)2", "space_group": "P-4m2", "property": "dielectric response", "method": {"name": "r²SCAN perturbation theory for the field, and r²SCAN+rVV10 finite displacements for the vibrations, at 0 K", "program": "dft", "known_error": "In our tests against measurements, in r²SCAN, electronic permittivities of main-group and closed-shell compounds were typically 4% too high (65 crystals), and static ones under 20 were 4% off (85, mostly measured at room temperature)."}, "notes": ["The indices and the reflectance, at normal incidence, hold well below the gap and above the vibrations, and the polarisability is by Clausius and Mossotti's relation. A single permittivity is a mean over directions, and the single index and the reflectance follow from the mean electronic permittivity. The principal indices are listed lowest first, and the birefringence is their spread.", "Tensors have x along a and y in the plane of a and b, and a Born tensor is that of the atom at its site's listed position, with a row for each direction of the field. An element's sites are numbered in the structure's order.", "The listed frequencies are harmonic, at Γ and transverse, with each degenerate set given once. Stability away from Γ wasn't calculated.", "The static permittivity is for a cell that keeps its shape, so it leaves out any part from a piezoelectric strain.", "The remaining notes are on the crystal's structure and ground state.", "The gap of a halide in r²SCAN+rVV10 is typically 25 to 35% too narrow, by our tests."], "caution": "Some of these results are doubtful; see the notes after them.", "values": {"static_permittivity": 3.9, "electronic_permittivity": 1.83, "ionic_permittivity": 2.07, "refractive_index": 1.35, "principal_refractive_indices": [1.351, 1.356, 1.356], "birefringence": 0.004, "reflectance_below_the_gap": 0.023, "electronic_polarisability_Å3_per_formula_unit": 11.5, "static_permittivity_tensor": [[4.25, 0, 0], [0, 4.25, 0], [0, 0, 3.21]], "electronic_permittivity_tensor": [[1.84, 0, 0], [0, 1.84, 0], [0, 0, 1.83]], "born_charges_e": [{"site": "Ba", "mean": 2.53, "tensor": [[2.57, 0, 0], [0, 2.57, 0], [0, 0, 2.43]]}, {"site": "P", "mean": 3.75, "tensor": [[3.32, 0, 0], [0, 4.21, 0], [0, 0, 3.73]]}, {"site": "F1", "mean": -0.89, "tensor": [[-0.51, 0, 0], [0, -1.01, 0], [0, 0, -1.15]]}, {"site": "F2", "mean": -0.77, "tensor": [[-0.49, 0, 0], [0, -0.62, 0], [0, 0, -1.19]]}, {"site": "F3", "mean": -0.84, "tensor": [[-0.78, 0.23, -0.03], [0.29, -1.08, -0.15], [-0.02, -0.15, -0.65]]}], "infrared_active_frequencies_cm-1": [56, 76, 99, 127, 129, 301, 324, 463, 467, 472, 542, 546, 550, 555, 710, 802, 832, 880], "permittivity_that_each_adds": [0.47, 0.03, 0.1, 0.28, 0.63, 0.0, 0.0, 0.0, 0.0, 0.0, 0.04, 0.04, 0.04, 0.05, 0.01, 0.25, 0.03, 0.09], "other_optical_frequencies_cm-1": [86, 95, 101, 314, 323, 471, 526, 554, 555, 560, 713, 886], "highest_polar_longitudinal_frequency_cm-1": 952}, "structure": {"cell": {"a": 5.858, "c": 6.434}, "sites": [["Ba", "1a", 0, 0, 0], ["P", "2g", 0, 0.5, 0.2886], ["F", "2g", 0, 0.5, 0.0287], ["F", "2g", 0, 0.5, 0.5317], ["F", "8l", 0.1943, 0.3035, 0.278]], "relaxed_in": "r²SCAN+rVV10", "starting_structure": "a calculated one, made by putting other elements into a structure from the Materials Project or the Crystallography Open Database and relaxing it with the learned potential PET-OMat"}, "ground_state": {"method": "r²SCAN+rVV10", "program": "dft", "energy_above_hull_meV_per_atom": 17, "magnetic_order": "none"}, "notes_on_the_results": {"notes": ["Of the 2.07 that the ions add to the mean permittivity, 0.63 comes from the vibration at 129 cm⁻¹ (kinetic energy 55% F and 37% Ba), 0.47 from that at 56 cm⁻¹ (73% F and 19% Ba) and 0.28 from that at 127 cm⁻¹ (68% Ba and 25% F). The polar vibrations' mean frequency, weighted by what each adds and taken over inverse squares, is 97 cm⁻¹.", "The lowest optical vibration's kinetic energy is 73% F and 19% Ba, and the highest one's 52% P and 48% F.", "The stiffness against its softest strain is too small, or too uncertain, to tell whether the structure is mechanically stable.", "The remaining notes are on the crystal's structure and ground state.", "The crystal's relaxation moved far from the starting structure.", "The crystal lies 17 meV per atom above another structure of this formula, one built by analogy with a form of BaSb₂F₁₂, in space group P1."]}, "run_times": {"this_property": ["r²SCAN+rVV10 finite-difference Γ-point phonons with their ground state (15 atoms, 48 k-points): 36 s on 16 vCPUs (AMD EPYC).", "r²SCAN DFPT permittivity and Born charges with their ground state (15 atoms, 48 k-points, further k-points of its own for the field's response): 11 s on 16 vCPUs (AMD EPYC).", "Together these used 13 vCPU-minutes."]}}